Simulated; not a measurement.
{"title": "Selective deposition: H₂ [hydrogen] on what WCl₅ [tungsten pentachloride] leaves on amorphous Si₃N₄ with 4.3 NH₂ and 4.3 NH per nm²", "notation": "A star marks what is bound to the surface. Where an atom is called the face's, it may be the fragment's.", "series": [{"series": "Selective deposition: H₂ [hydrogen] on what WCl₅ [tungsten pentachloride] leaves on each surface", "what_changes": "the surface"}, {"series": "Selective deposition: H₂ [hydrogen] on what each precursor leaves on amorphous Si₃N₄ with 4.3 NH₂ and 4.3 NH per nm²", "what_changes": "the precursor"}, {"series": "Selective deposition: each co-reactant on what WCl₅ [tungsten pentachloride] leaves on amorphous Si₃N₄ with 4.3 NH₂ and 4.3 NH per nm²", "what_changes": "the co-reactant"}], "method": {"slab": "The slab was cut from a glass that learned NEP potentials quenched from the melt, and that r²SCAN+rVV10 relaxed to zero stress. Its lower part is held, and the cut bonds there are capped with H. The learned PET-MAD-S 1.6 annealed both the glass and the slab's top, and r²SCAN+rVV10 then chose among several forms. It carries the product of the fastest first reaction that was found, N–H* + WCl₅ → N–WCl₄* + HCl. For this record DFT relaxed all but the 39 held atoms of the slab's 109 (WSi₃₁N₄₆H₂₇Cl₄), in a periodic cell of 10.73 by 10.87 Å at 87° (1.16 nm²) that is 25 Å high.", "dft": "Plane-wave PAW DFT, with a cutoff of 510 eV (around which the plane waves fade out), the Γ point alone, Gaussian smearing of 0.01 eV and a dipole correction. Each gas is one molecule in a box, at the same cutoff. Structures were converged on r²SCAN+rVV10's own forces, to 0.03 eV/Å unless a doubt says otherwise, by our optimiser, in which a learned potential only chooses the next point. Each energy is then a single point with a search for lower electronic states, magnetic ones included. The values in HSE06-D3(BJ), optB88-vdW, rev-vdW-DF2 and ωB97M-V are such single points on r²SCAN+rVV10's structures, and not those methods' own minima or saddles.", "search_for_poses": "The bound state is the lowest unreacted one that the searches for reactions met, so only places near the reacting sites were tried.", "search_for_reactions": "The sorts of reaction were chosen by rule, from the molecule's groups and the face's sites. Each was searched with the potential PET-MAD (PET-MAD-S 1.6, learned from r²SCAN without spin), with D3(BJ) added, from many docked starts at a few sites of each kind, by climbing from half-made bonds and by driving them. A second search with a learned potential proposed further paths. DFT followed the likeliest paths of the likeliest sorts, going by their tops and by how firmly their products are held. A product is its own path's, and a lower one may lie at another site. A saddle has a negative curvature in DFT, and was followed down on both sides. No barrier was searched for between the gas, the bound state and a path's own start. A lower path, or another reaction altogether, may exist.", "states": "All of these are r²SCAN+rVV10's, unless a key names another method. An atom's number is its place in the cell, and a bonded neighbour is any atom within about 1.3 times the sum of the covalent radii, which at a saddle can be a mere contact. Energies count from the surface before the step, with any arriving gas far away. An imaginary wavenumber is from DFT's curvature along a direction that the optimiser's model gave, so its size is a lower limit. Atoms' moments are Hirshfeld's. A slab's gap and edges are those of the whole thin slab at its k-points, surface states and underside included, so they aren't the material's own. Where a molecule has no bound empty level, its LUMO is a state of its box. The dipole is the whole cell's, and is positive where its positive end is on top. Lists of vibrations hold the other atoms still, and so can give a smaller imaginary one. Positions are those of the molecule and the atoms that hold it, with the vacuum along +z."}, "known_errors": ["This method's transition states missed our check against measurements: r²SCAN+rVV10 put 18 of 19, mostly of small molecules on silicon and metals, lower against the gas than experiments do, and was off by 0.38 eV on average (76% of their mean size, or 3.7 decades in a rate at 250 °C), and rev-vdW-DF2 by 0.30 eV (59%). A second check judged r²SCAN+rVV10's mean errors by pass marks that we fixed beforehand. Its measurements are mostly of small molecules, and its desorptions mostly of weakly bound ones, near 200 K. The 55 free-energy barriers to desorption from metals were 22% off, mostly too high, which passes, but is no better than guessing one value for all (rev-vdW-DF2 was 30% off, mostly too low, and misses). Without Au and Ag r²SCAN+rVV10's error is 32%, which would miss. The 31 on bare oxides and graphite were 18% off, which passes (rev-vdW-DF2 was 29% off, and misses). The 20 prefactors of desorption were 1.5 decades off, mostly too high, which only just passes, but is no better than guessing one value for all. The 16 free-energy barriers to a first reaction on metals were 26% off, mostly too low, which misses (rev-vdW-DF2 was 26% off, mostly too low, and misses). The 14 free-energy barriers to a layer's decomposition on metals were 51% off, mostly too high, which misses, and is no better than guessing one value for all (rev-vdW-DF2 was 50% off, and misses). The worst was four times too high, in a perfect layer that left its fragments no free site, and 3 more layers gave no value. The 10 chances that a precursor reacts at a collision were 4.2 decades off, too high in 8, which misses, and is no better than guessing one value for all (rev-vdW-DF2 was 4.0 decades off, too high in 8, and misses). About half of those references are our estimates from the dose that saturates a face, whereas the calculation is for its best site. The 12 chances that H₂ or CH₄ reacts at a collision with a metal were 1.6 decades off, too high in 12, which passes (rev-vdW-DF2 was 1.0 decades off, too high in 10, and passes). The 43 full layers' densities were 27% off, which misses. On metals the outcome was right for 42 of 43 molecules that react on heating, and 18 of 27 that leave whole, which misses. Another 5 of its slowest cases hadn't ended. No rate was checked for a precursor of Mo, Ru or Hf, on a native oxide, or for any precursor on a layer.", "In r²SCAN+rVV10, 39 bound states moved by 0.02 eV on average (1% of the binding), and by 0.2 eV at most. The tops of 34 fastest reactions moved by 0.11 eV (11% of the barrier): four were lower by 0.1 to 0.5 eV, and three were higher, the worst by 0.8 and 1.2 eV. Once a slower reaction's top fell by 0.5 eV, which made it the fastest. Both searches share their potentials and their rules for sites, so they can miss the same path.", "Outside the rates, energies are electronic ones, extrapolated to no smearing, with no zero-point, thermal or entropy terms and no spin–orbit coupling. They hold for this slab and coverage, and the slab's size wasn't varied for this case.", "The face is one ideal slab, without steps, defects or impurities other than any that its description names, and it carries one such molecule in each cell.", "These are calculated steps on ideal slabs, and no forecast of whether or where a film grows, even where the methods agree. A rule that we built on such steps called 22 of 50 published cases of selective deposition rightly (44%), where always saying “no selectivity” gets 25.", "The Si₃N₄ slab isn't in its lowest form. The values here count from the slab as it was prepared, unless they say otherwise."], "binding": {"value": {"quantity": "adsorption energy, which is negative where it binds. With its sign turned it's the barrier to desorption, if none lies in the way of adsorption", "eV": {"r²SCAN+rVV10": -0.08, "HSE06-D3(BJ)": -0.07, "optB88-vdW": -0.05, "rev-vdW-DF2": -0.04, "ωB97M-V": -0.09}, "agreement": "The slab's 5 methods with dispersion agree on the sign, and span 0.05 eV, about a value near zero."}, "held_by": "no bond or hydrogen bond, going by distances", "shortest_distances_Å": {"its H to the face's W": 2.83}, "states": {"the surface alone": {"bonded_neighbours_Å": {"W105": "N94 1.73, Cl109 2.33, Cl107 2.34, Cl108 2.38, Cl106 2.38"}, "bader_charges_e": {"W105": 2.24}, "moments_muB": {"cell": 1.0, "W105": 0.79}, "gap_eV": {"r²SCAN+rVV10": 1.76, "HSE06-D3(BJ)": 2.78}, "band_edges_from_the_vacuum_eV": {"r²SCAN+rVV10": {"highest_filled": -5.26, "lowest_empty": -3.5}, "HSE06-D3(BJ)": {"highest_filled": -5.95, "lowest_empty": -3.17}}, "dipole_e_Å": -0.63}, "the free molecule": {"bonded_neighbours_Å": {"H110": "H111 0.74", "H111": "H110 0.74"}, "bader_charges_e": {"H110": 0.0, "H111": 0.0}, "homo_lumo_gap_eV": {"r²SCAN+rVV10": 10.91, "HSE06-D3(BJ)": 11.49}}, "the bound molecule": {"bonded_neighbours_Å": {"W105": "N94 1.73, Cl107 2.33, Cl109 2.34, Cl108 2.38, Cl106 2.40", "H110": "H111 0.75", "H111": "H110 0.75"}, "bader_charges_e": {"W105": 2.25, "H110": 0.0, "H111": 0.01, "sum over the atoms from the gas": 0.01}, "moments_muB": {"cell": 1.0, "W105": 0.79}, "gap_eV": {"r²SCAN+rVV10": 1.76, "HSE06-D3(BJ)": 2.78}, "dipole_e_Å": -0.55}}, "vibrations": {"method": "r²SCAN+rVV10, harmonic, with imaginary wavenumbers written as negative", "moving_atoms": "H2", "zero_point_energy_less_the_reactants_eV": 0.06, "wavenumbers_per_cm": [4348, 501, 233, 186, 183, -59]}, "positions_Å": "N94 6.28 2.86 13.83; W105 5.90 3.48 15.40; Cl106 7.70 5.00 15.84; Cl107 3.90 2.43 15.97; Cl108 4.62 5.42 14.88; Cl109 7.03 1.96 16.76; H110 5.16 4.79 17.80; H111 5.56 4.24 18.10"}, "reactions": [{"sort": "transfer of its hydrogen to the fragment's Cl", "equation": "WCl₄* + H₂ → WHCl₃* + HCl", "reacting_bonds": {"where_the_path's_search_began": "at the grafted W, with the proton brought to an NH bonded to two Si", "bonds_to_form": ["W105–H110"], "bonds_to_break": ["H110–H111", "W105–Cl109"], "pairs_that_the_search_drew_together": ["H111–Cl109", "H111–N68"]}, "outcome": "One saddle was found on the path.", "values": [{"quantity": "barrier, from the bound molecule to the highest saddle", "eV": {"r²SCAN+rVV10": 1.22, "HSE06-D3(BJ)": 1.23, "optB88-vdW": 1.19, "rev-vdW-DF2": 1.16, "ωB97M-V": 1.4}, "agreement": "The slab's 5 methods with dispersion span 0.24 eV, or 20% of r²SCAN+rVV10's value."}, {"quantity": "energy of the highest saddle, from the reactants apart", "eV": {"r²SCAN+rVV10": 1.14, "HSE06-D3(BJ)": 1.16, "optB88-vdW": 1.13, "rev-vdW-DF2": 1.13, "ωB97M-V": 1.31}, "agreement": "The slab's 5 methods with dispersion agree on the sign, and span 0.18 eV, or 16% of r²SCAN+rVV10's value."}, {"quantity": "reaction energy with all the products on the surface, from the reactants apart", "eV": {"r²SCAN+rVV10": 0.76, "HSE06-D3(BJ)": 0.66, "optB88-vdW": 0.76, "rev-vdW-DF2": 0.75, "ωB97M-V": 0.76}, "agreement": "The slab's 5 methods with dispersion agree on the sign, and span 0.10 eV, or 13% of r²SCAN+rVV10's value."}, {"quantity": "reaction energy with the by-product in the gas, from the reactants apart", "eV": {"r²SCAN+rVV10": 1.23, "HSE06-D3(BJ)": 1.13, "optB88-vdW": 1.28, "rev-vdW-DF2": 1.22, "ωB97M-V": 1.1}, "agreement": "The slab's 5 methods with dispersion agree on the sign, and span 0.18 eV, or 15% of r²SCAN+rVV10's value."}, {"quantity": "desorption energy of the by-product, which includes the surface's relaxation afterwards, with no barrier searched for", "eV": {"r²SCAN+rVV10": 0.47, "HSE06-D3(BJ)": 0.48, "optB88-vdW": 0.52, "rev-vdW-DF2": 0.47, "ωB97M-V": 0.34}, "agreement": "The slab's 5 methods with dispersion agree on the sign, and span 0.18 eV, or 38% of r²SCAN+rVV10's value."}], "states": [{"state": "the path's start", "is": "a minimum", "energy_eV": -0.08, "lengths_Å": {"W105–H110": 2.84, "H110–H111": 0.75, "W105–Cl109": 2.34, "H111–Cl109": 3.03, "H111–N68": 6.7}, "bonded_neighbours_Å": {"N68": "H87 1.01, Si62 1.71, Si46 1.73", "W105": "N94 1.73, Cl107 2.33, Cl109 2.34, Cl108 2.38, Cl106 2.40", "Cl109": "W105 2.34", "H110": "H111 0.75", "H111": "H110 0.75"}, "bader_charges_e": {"N68": -1.99, "W105": 2.25, "Cl109": -0.59, "H110": 0.0, "H111": 0.01, "sum over the atoms from the gas": 0.01}, "moments_muB": {"cell": 1.0, "W105": 0.79}, "gap_eV": {"r²SCAN+rVV10": 1.76, "HSE06-D3(BJ)": 2.78}, "dipole_e_Å": -0.55}, {"state": "the saddle", "is": "a saddle", "energy_eV": 1.14, "lengths_Å": {"W105–H110": 1.92, "H110–H111": 0.87, "W105–Cl109": 3.26, "H111–Cl109": 1.75, "H111–N68": 4.37}, "angles_deg": {"H111–H110–W105": 92, "Cl109–W105–H110": 54}, "imaginary_wavenumber_per_cm": 263, "bonded_neighbours_Å": {"N68": "H87 1.01, Si62 1.70, Si46 1.71", "W105": "N94 1.73, H110 1.92, H111 2.14, Cl108 2.32, Cl107 2.32, Cl106 2.36", "Cl109": "none", "H110": "H111 0.87, W105 1.92", "H111": "H110 0.87, W105 2.14"}, "bader_charges_e": {"N68": -2.02, "W105": 2.2, "Cl109": -0.64, "H110": -0.26, "H111": 0.25}, "moments_muB": {"cell": 1.0, "W105": 0.8}, "gap_eV": {"r²SCAN+rVV10": 1.77, "HSE06-D3(BJ)": 2.79}, "dipole_e_Å": -0.45}, {"state": "the path's end", "is": "a minimum", "energy_eV": 0.76, "lengths_Å": {"W105–H110": 1.74, "H110–H111": 1.35, "W105–Cl109": 4.04, "H111–Cl109": 1.35, "H111–N68": 3.61}, "bonded_neighbours_Å": {"N68": "H87 1.01, Si62 1.70, Si46 1.72", "W105": "N94 1.73, H110 1.74, Cl107 2.32, Cl106 2.36, Cl108 2.39", "Cl109": "H111 1.35", "H110": "W105 1.74", "H111": "Cl109 1.35"}, "bader_charges_e": {"N68": -2.01, "W105": 2.14, "Cl109": -0.44, "H110": -0.38, "H111": 0.35}, "moments_muB": {"cell": 1.0, "W105": 0.81}, "gap_eV": {"r²SCAN+rVV10": 1.83, "HSE06-D3(BJ)": 2.85}, "dipole_e_Å": -0.5}, {"state": "the surface after the step", "is": "a minimum", "lengths_Å": {"W105–H110": 1.71}, "bonded_neighbours_Å": {"N68": "H87 1.01, Si62 1.71, Si46 1.73", "W105": "H110 1.71, N94 1.74, Cl107 2.32, Cl106 2.38, Cl108 2.41", "H110": "W105 1.71"}, "bader_charges_e": {"N68": -1.99, "W105": 2.12, "H110": -0.35}, "moments_muB": {"cell": 1.0, "W105": 0.82}, "gap_eV": {"r²SCAN+rVV10": 1.87, "HSE06-D3(BJ)": 2.89}, "band_edges_from_the_vacuum_eV": {"r²SCAN+rVV10": {"highest_filled": -4.93, "lowest_empty": -3.06}, "HSE06-D3(BJ)": {"highest_filled": -5.59, "lowest_empty": -2.69}}, "dipole_e_Å": -0.48}, {"state": "the leaving gas", "is": "a molecule of HCl", "lengths_Å": {"H111–Cl109": 1.28}, "bonded_neighbours_Å": {"Cl109": "H111 1.28", "H111": "Cl109 1.28"}, "bader_charges_e": {"Cl109": -0.29, "H111": 0.29}, "homo_lumo_gap_eV": {"r²SCAN+rVV10": 7.77, "HSE06-D3(BJ)": 8.29}}], "vibrations_at_its_top": {"method": "r²SCAN+rVV10, harmonic, with imaginary wavenumbers written as negative", "moving_atoms": "H2Cl3W", "zero_point_energy_less_the_reactants_eV": 0.12, "wavenumbers_per_cm": [2535, 1441, 1026, 828, 581, 364, 350, 345, 276, 169, 135, 124, 112, 106, 75, 69, 41, -256]}, "positions_Å": {"the saddle": "Si46 7.84 -0.51 11.51; Si62 6.44 1.76 12.50; N68 7.38 0.40 12.87; H87 7.40 -0.04 13.79; N94 6.27 2.82 13.87; W105 5.84 3.45 15.43; Cl106 7.63 4.85 16.06; Cl107 3.88 2.36 16.04; Cl108 4.65 5.34 14.85; Cl109 7.72 0.87 16.09; H110 6.27 2.76 17.17; H111 6.76 2.13 16.84", "the surface after the step": "Si46 7.84 -0.50 11.50; Si62 6.43 1.77 12.51; N68 7.39 0.41 12.90; H87 7.19 -0.20 13.69; N94 6.29 2.80 13.89; W105 5.81 3.65 15.32; Cl106 7.68 5.03 15.85; Cl107 3.81 2.70 16.02; Cl108 4.59 5.68 14.85; H110 6.49 2.67 16.55"}}], "rates": {"about": "Rates are by transition-state theory, from each named method's energies on r²SCAN+rVV10's structures, with a value for each temperature. The spread is the range of the methods' logarithms. rev-vdW-DF2 and optB88-vdW are close kin, so their agreement shows little. Gases are ideal, with their translation, rigid rotation, symmetry number and spin. Calculated vibrations are r²SCAN+rVV10's harmonic ones, of the whole molecule and of the surface's light atoms that it engages. A small imaginary one counts as real, and any under 50 cm⁻¹ is raised to that. Every site is taken to cover 0.2 nm², to match the calculated one, to ignore its neighbours and to trap each molecule that strikes it while it's empty. Desorption follows from that by detailed balance. “At once” marks a constant over kT/h, about 10¹³ s⁻¹, where this theory fails and no spread is given. A reaction's rate is how fast an unreacted site is converted for good, if that were its only reaction. A product can fall back until its by-product leaves, or until a further step uses it up, which is assumed to take a second. Only the time that a site spends unreacted is counted, so a rate can exceed that step's. The rate includes the wait for a molecule, so it can't exceed the collisions, and methods that all reach that limit may still differ on the barrier. Tunnelling, other conformers and a weakly bound molecule's free gliding are left out, so the spread isn't the whole error. These are single steps on an ideal face, and not rates of growth.", "celsius": [150, 250, 350, 450], "gas_pressure_Pa": 10, "log10_collisions_with_a_site_per_second": [5.3, 5.2, 5.2, 5.1], "the_whole_molecule": {"vibrations": "calculated", "entropy_of_adsorption_J_per_mol_K_at_250_C_and_1_bar": -77, "desorption": {"log10_rate_constant_per_second": {"r²SCAN+rVV10": ["at once", "at once", "at once", 13.1], "rev-vdW-DF2": ["at once", "at once", "at once", "at once"], "optB88-vdW": ["at once", "at once", "at once", "at once"], "HSE06-D3(BJ)": ["at once", "at once", "at once", 13.1], "ωB97M-V": ["at once", 13.0, 13.0, 13.0]}}, "log10_share_of_sites_taken_if_it_did_not_react": {"r²SCAN+rVV10": [-7.9, -8.0, -8.0, -7.9], "rev-vdW-DF2": [-8.4, -8.4, -8.3, -8.2], "optB88-vdW": [-8.2, -8.2, -8.2, -8.1], "HSE06-D3(BJ)": [-8.0, -8.0, -8.0, -8.0], "ωB97M-V": [-7.7, -7.8, -7.8, -7.8], "spread": [0.7, 0.6, 0.5, 0.4]}}, "reactions": [{"equation": "WCl₄* + H₂ → WHCl₃* + HCl", "vibrations": "calculated", "over_its_transition_state_from_the_bound_molecule": {"log10_prefactor_per_second_at_250_C": 10.5, "arrhenius_activation_energy_eV_at_250_C": {"r²SCAN+rVV10": 1.2, "rev-vdW-DF2": 1.14, "optB88-vdW": 1.16, "HSE06-D3(BJ)": 1.21, "ωB97M-V": 1.38}, "log10_rate_constant_per_second": {"r²SCAN+rVV10": [-3.8, -1.1, 0.8, 2.1], "rev-vdW-DF2": [-3.2, -0.5, 1.2, 2.5], "optB88-vdW": [-3.4, -0.7, 1.1, 2.3], "HSE06-D3(BJ)": [-4.0, -1.2, 0.7, 2.0], "ωB97M-V": [-6.0, -2.8, -0.7, 0.8], "spread": [2.8, 2.3, 1.9, 1.7]}}, "log10_reverse_rate_constant_per_second": {"r²SCAN+rVV10": [7.5, 8.4, 9.0, 9.4], "rev-vdW-DF2": [7.6, 8.5, 9.1, 9.5], "optB88-vdW": [7.6, 8.5, 9.1, 9.5], "HSE06-D3(BJ)": [6.1, 7.2, 8.0, 8.6], "ωB97M-V": [5.5, 6.8, 7.7, 8.3], "spread": [2.1, 1.7, 1.4, 1.2]}, "desorption_of_its_by_product": {"log10_prefactor_per_second_at_250_C": 15.1, "arrhenius_activation_energy_eV_at_250_C": {"r²SCAN+rVV10": 0.43, "rev-vdW-DF2": 0.42, "optB88-vdW": 0.47, "HSE06-D3(BJ)": 0.43, "ωB97M-V": 0.3}, "log10_rate_constant_per_second": {"r²SCAN+rVV10": [10.0, 11.0, 11.6, 12.1], "rev-vdW-DF2": [10.1, 11.0, 11.7, 12.1], "optB88-vdW": [9.5, 10.5, 11.3, 11.8], "HSE06-D3(BJ)": [10.0, 10.9, 11.6, 12.1], "ωB97M-V": [11.5, 12.2, 12.7, 13.0], "spread": [2.0, 1.7, 1.4, 1.2]}}, "log10_chance_that_a_colliding_molecule_reacts_before_it_leaves": {"r²SCAN+rVV10": [-17.0, -14.2, -12.3, -11.0], "rev-vdW-DF2": [-16.8, -14.1, -12.2, -10.9], "optB88-vdW": [-16.9, -14.2, -12.3, -10.9], "HSE06-D3(BJ)": [-17.2, -14.4, -12.5, -11.1], "ωB97M-V": [-19.0, -15.8, -13.7, -12.2], "spread": [2.2, 1.7, 1.5, 1.3]}, "log10_rate_per_site_per_second": {"r²SCAN+rVV10": [-11.7, -9.0, -7.2, -5.8], "rev-vdW-DF2": [-11.6, -8.9, -7.1, -5.8], "optB88-vdW": [-11.6, -8.9, -7.1, -5.8], "HSE06-D3(BJ)": [-11.9, -9.2, -7.3, -6.0], "ωB97M-V": [-13.7, -10.6, -8.5, -7.0], "spread": [2.1, 1.7, 1.4, 1.2]}}]}, "run_times": ["r²SCAN+rVV10 relaxation, with the learned potential PET-MAD choosing the steps, 5 runs (109 to 111 atoms): 84 to 299 s each on 16 vCPUs (AMD EPYC, Intel Xeon).", "r²SCAN+rVV10 single point, with a search for lower electronic states, 8 runs (109 to 111 atoms): 60 to 265 s each on 16 vCPUs (AMD EPYC, Intel Xeon).", "r²SCAN+rVV10 relaxation of a molecule in the DFT code, with the learned potential PET-MAD choosing the steps, 2 runs (2 atoms): 15 to 17 s each on 8 vCPUs (AMD EPYC).", "r²SCAN+rVV10 single point of a molecule in the DFT code, with a search for lower electronic states, 2 runs (2 atoms): 15 to 17 s each on 8 vCPUs (AMD EPYC).", "search for the step's paths with the learned potential PET-MAD and D3(BJ) (111 atoms): 2,981 s on 16 vCPUs (AMD EPYC).", "first guesses at the step's saddles with the learned potential PET-MAD and D3(BJ) (111 atoms): 441 s on 16 vCPUs (Intel Xeon).", "searches for saddles and their ends with a learned potential, and not DFT, 3 runs (111 atoms): 25 to 298 s each on one shared H100.", "turning groups about their bonds, with no energies: 3 s on 4 vCPUs (Intel Xeon).", "checks of the proposed structures with the learned potential PET-MAD and D3(BJ) (111 atoms): 155 s on 8 vCPUs (Intel Xeon).", "r²SCAN+rVV10 search for saddles and their ends in the DFT code, with the learned potential PET-MAD choosing the steps (111 atoms): 2,106 s on 32 vCPUs (Intel Xeon).", "anneals by molecular dynamics, and relaxations with a learned potential, and not DFT (109 atoms): 21 s on one shared H100.", "rev-vdW-DF2 single point of a molecule in the DFT code, with a search for lower electronic states, 2 runs (2 atoms): 9 to 101 s each on 8 vCPUs (AMD EPYC, Intel Xeon).", "optB88-vdW single point of a molecule in the DFT code, with a search for lower electronic states, 2 runs (2 atoms): 10 to 102 s each on 8 vCPUs (AMD EPYC, Intel Xeon).", "HSE06-D3(BJ) single point of a molecule in the DFT code, with a search for lower electronic states, 2 runs (2 atoms): 16 to 95 s each on 8 vCPUs (Intel Xeon).", "ωB97M-V single point of a molecule in the DFT code, with a search for lower electronic states, 2 runs (2 atoms): 22 to 190 s each on 8 vCPUs (AMD EPYC, Intel Xeon).", "rev-vdW-DF2 single point, with a search for lower electronic states (109 atoms): 149 s on 16 vCPUs (Intel Xeon).", "optB88-vdW single point, with a search for lower electronic states (109 atoms): 98 s on 16 vCPUs (Intel Xeon).", "HSE06-D3(BJ) single point, with a search for lower electronic states (109 atoms): 160 s on 16 vCPUs (AMD EPYC).", "ωB97M-V single point, with a search for lower electronic states (109 atoms): 2,100 s on 16 vCPUs (Intel Xeon).", "rev-vdW-DF2 single points on 4 structures in the DFT code, with a search for lower electronic states (111 atoms): 324 s on 16 vCPUs (Intel Xeon).", "optB88-vdW single points on 4 structures in the DFT code, with a search for lower electronic states (111 atoms): 146 s on 16 vCPUs (AMD EPYC).", "HSE06-D3(BJ) single points on 4 structures in the DFT code, with a search for lower electronic states (111 atoms): 1,435 s on 16 vCPUs (Intel Xeon).", "ωB97M-V single points on 4 structures in the DFT code, with a search for lower electronic states (111 atoms): 4,297 s on 16 vCPUs (Intel Xeon).", "r²SCAN+rVV10 force constants by finite differences in the DFT code, 6 runs (109 to 111 atoms): 219 to 1,075 s each on 16 vCPUs (AMD EPYC, Intel Xeon).", "r²SCAN+rVV10 force constants by finite differences in the DFT code, 2 runs (2 atoms): 29 to 83 s each on 8 vCPUs (AMD EPYC, Intel Xeon)."]}